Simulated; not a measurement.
{"fragment": "Rh(EtCp)(chd)", "formula": "RhC13H17", "covered_by": "CO*, 13 in the cell, or 7.3 a nm²", "abbreviations": {"EtCp": "ethylcyclopentadienyl, C7H9", "chd": "1,3-cyclohexadiene, C6H8"}, "face": "Rh(211)", "about": "Part of a network of reactions for the thermal atomic layer deposition of Rh on itself. The slab was cut from the crystal at rev-vdW-DF2's lattice (a = 3.811 Å), and is 8.4 Å thick, with its lowest 50% of atoms held. It has (111) terraces three atoms wide, between (100) steps. In rev-vdW-DF2's tests of this slab with Cl, CO and an adatom, a finer k-mesh than the energies' moved an energy of adsorption by up to 0.02 eV (1.3%), a wider cell (where the site was the same) by 0.006 eV (0.4%), and more held layers by 0.03 eV (1.7%), where the percentages are of those energies' mean size. The clean slab has no moment in rev-vdW-DF2, but r²SCAN+rVV10 has a magnetic state that is 2 meV an atom lower, which isn't used.", "method": "Plane-wave PAW DFT in our DFT code. rev-vdW-DF2 made the structures and vibrations, from starts that learned potentials proposed, and r²SCAN+rVV10, optB88-vdW and RPBE are single points on those structures. optB88-vdW is close kin to rev-vdW-DF2, so their agreement shows little. RPBE has no dispersion, so it binds large fragments too weakly, to the slab and to each other. A star marks what is adsorbed. Energies are electronic, with no zero-point energy unless they say so. PET-MAD ran with D3 dispersion. The slab is Rh120, with its lowest 60 atoms held, in a cell of 1.78 nm² by 30 Å, with a dipole correction. Its k-mesh is 2×2 shifted for structures and 2×2 shifted for energies, which are extrapolated from a Gaussian smearing of 0.2 eV. Each energy had a search for lower electronic states. rev-vdW-DF2's also tested for a magnet, and the other methods have spin only where it found one. In a bond or a structure the slab's atoms are marked (s) and the layer's (l), and z is from the slab's highest atom under the layer alone. Atoms count as bonded within 1.22 times the sum of their covalent radii plus 0.1 Å, and hollows of different stacking aren't told apart. Wavenumbers are with the slab held still, so by the reduced mass the stretch of a bond to one of its atoms is too low, by up to about half where that atom is much the lighter. The layer is held still too, so the stretch of a heavy atom's bond to one of its light atoms can be several times too low. The layer's copies are spectators, and whatever the equation names is added to them. Every structure has that same count, which stay whole on the slab but are arranged anew, and its energy is taken against the layer alone, as its own search arranged it, which needn't be the lowest way. What is added can squeeze the spectators into the rest of a small cell, which can cost more than on a wide face at this coverage. Only a metal atom that is added, bare or in a complex, may bond to spectators, and not if one of its ligands is their like. Any other bond to one counts as another species, and so as another step. Whether such a layer would form, or last at a process's temperature, isn't tested here.", "the_layer_alone_in_rev-vdW-DF2": {"copies_by_their_bonds": {"C to 2 Rh": 9, "C to 3 Rh": 4}}, "known_errors": ["Against 9 binding energies of H, O and small molecules on Ru, Rh and Ir, derived from measurements, the mean absolute error was 0.33 eV (29% of the mean size) in rev-vdW-DF2, 0.49 (43%) in r²SCAN+rVV10, 0.33 (29%) in optB88-vdW and 0.29 (25%) in RPBE. In rev-vdW-DF2, all of them were too strong. RPBE's error is mostly that of NH₃ and two alkanes, which it binds too weakly or not at all. In rev-vdW-DF2, 7 differences between them of over 0.2 eV (0.61 on average) were 25% off, and 100% had the right sign. So rev-vdW-DF2 missed our pass mark (0.2 eV and 25%, with differences under 50% off and 85% right in sign). Trends between faces are barely tested. No measured case had a halogen, a precursor or a large ligand, or was on Mo or a compound.", "In all 26 whole reactions that were checked against tabulated enthalpies (of metal halides, carbonyls and RuO₄), all four methods put the way from the gaseous precursor to the film too far uphill, by a mean 1.6 to 1.9 eV a molecule (47% to 57% of the mean size). Their spread doesn't show this error, and how it's shared among the steps is unknown.", "That check is of clean faces. Among spectators only two values were checked, water's binding among O on Ru and CO's barrier to burning among O on Rh (with 0.44 of a layer, against the measured 0.5), and the mean absolute error was 0.18 eV (20% of the mean size) in rev-vdW-DF2, 0.33 (37%) in r²SCAN+rVV10, 0.18 (21%) in optB88-vdW and 0.27 (30%) in RPBE. These are too few for a pass.", "A lower arrangement may exist. A fragment that is no step's reactant has seldom had such a start.", "Of 161 random states and tops on covered faces, a search twice as long from another seed found one lower by over 0.1 eV for 29 (18%), by 1.12 eV at most, and only a higher one for 25. It found one for 1 of the 2 that had none.", "In 14 random cases with no spin in the narrower cells, VASP's r²SCAN+rVV10 gave the saddles' heights over their two ends within 0.008 eV of this program's on average (1.0% of their mean size), and 0.04 eV at worst."], "search": "The learned potential PET-MAD relaxed 56 starts, and then 48 changes to the lowest. The starts brought the free molecule down onto the layer or into a hole in it, or took its poses from the clean face, so a lower form may lie behind a barrier. Some were set aside, as it broke up (1 start). Another learned potential relaxed the lowest again. DFT relaxed 6 of the proposed structures. The given state is from one that was taken from the path of a step.", "reaction": "Rh(EtCp)(chd)(g) → Rh(EtCp)(chd)*", "its_energy_eV": {"covered": {"rev-vdW-DF2": -2.71, "r²SCAN+rVV10": -3.23, "optB88-vdW": -2.83, "RPBE": 0.96, "range": "4.19 eV, 172% of their mean size (0.52 eV without RPBE)", "signs": "differ, but only by RPBE's"}, "clean": {"rev-vdW-DF2": -3.63, "r²SCAN+rVV10": -4.24, "optB88-vdW": -3.56, "RPBE": -0.45}}, "rise_from_the_clean_face_eV": {"rev-vdW-DF2": 0.92, "r²SCAN+rVV10": 1.01, "optB88-vdW": 0.74, "RPBE": 1.41, "range": "0.67 eV, 66% of their mean size (0.27 eV without RPBE)", "signs": "agree"}, "entrance": "PET-MAD pressed the molecule through the layer onto the slab and lifted it off in several ways, and DFT relaxed only the highest point of the lowest one or two, with the height of its centre held and springs that keep its bonds from stretching far, which can raise it. A point whose layer then moved by over 0.8 Å is passed over, so the easiest way in may be lower. It lay 4.6 Å from the slab, and at -0.36 eV against the free molecule in rev-vdW-DF2. So no clear barrier over the gas was seen, but the potential may hide one further in. The layer moved by up to 0.3 Å in that relaxation, so a point further in may lie higher.", "in_rev-vdW-DF2": {"bonded": "Rh to 3 Rh; C to 1 Rh (×3)", "bonded_on_the_clean_face": "Rh to 5 Rh; C to 1 Rh (×4); C to 2 Rh", "bonds_to_the_slab_Å": {"Rh1–Rh(s)": [2.62, 2.74, 2.76], "C10–Rh(s)": [2.16], "C12–Rh(s)": [2.17], "C14–Rh(s)": [2.31]}, "own_bonds_Å": {"C2–C6": 1.54, "Rh1–C9": 2.53, "C6–C9": 1.49, "C9–C10": 1.45, "C10–C12": 1.48, "C12–C14": 1.43, "Rh1–C16": 2.15, "C9–C16": 1.44, "C14–C16": 1.46, "Rh1–C18": 2.13, "Rh1–C20": 2.13, "C18–C20": 1.43, "Rh1–C22": 2.24, "C20–C22": 1.42, "C22–C24": 1.5, "C24–C27": 1.54, "Rh1–C30": 2.24, "C18–C30": 1.42, "C27–C30": 1.51}, "bader_charge_e": 0.7, "bader_charges_e": {"Rh1": 0.34, "C2": 0.03, "C6": 0.07, "C9": -0.06, "C10": -0.1, "C12": -0.09, "C14": -0.08, "C16": -0.08, "C18": -0.07, "C20": -0.07, "C22": -0.06, "C24": 0.05, "C27": 0.05, "C30": -0.06}, "work_function_eV": {"the_layer_alone": 6.81, "with_it": 5.47}, "wavenumbers_cm-1": "58 59 64 66 81 94 108 114 130 140 165 194 197 212 252 278 301 315 336 381 450 455 528 539 581 584 599 633 759 765 773 774 803 813 820 842 852 880 885 889 905 932 944 948 976 985 992 1002 1016 1019 1036 1049 1113 1125 1155 1160 1183 1211 1233 1259 1273 1282 1298 1324 1325 1338 1361 1392 1401 1415 1416 1428 1441 1447 1452 1457 2921 2929 2946 2960 2978 2994 3011 3028 3035 3055 3059 3063 3065 3075 3083 3113 3126", "to_the_nearest_spectators_Å": ["H8–O(l) 2.30", "H31–O(l) 2.33", "H23–O(l) 2.40"], "structure_Å": "Rh1 0.00 0.00 1.64; C2 3.75 -1.44 4.28; H3 3.49 -0.64 4.99; H4 3.96 -2.36 4.86; H5 4.67 -1.15 3.75; C6 2.60 -1.71 3.30; H7 1.70 -2.03 3.85; H8 2.88 -2.53 2.64; C9 2.33 -0.48 2.48; C10 3.22 -0.07 1.41; H11 4.19 -0.56 1.28; C12 3.07 1.39 1.26; H13 3.89 2.04 0.96; C14 2.02 1.82 2.14; H15 1.85 2.85 2.44; C16 1.59 0.67 2.92; H17 1.21 0.77 3.94; C18 -2.06 0.32 2.05; H19 -2.70 0.73 1.26; C20 -1.77 -1.08 2.13; H21 -2.16 -1.78 1.38; C22 -0.83 -1.46 3.12; H23 -0.42 -2.47 3.04; C24 -0.84 -0.83 4.48; H25 -1.55 -1.40 5.10; H26 0.14 -0.96 4.97; C27 -1.23 0.66 4.41; H28 -0.51 1.29 4.96; H29 -2.21 0.84 4.91; C30 -1.38 1.13 2.99; H31 -1.39 2.21 2.82; Rh(s) -0.54 -0.14 -0.92; Rh(s) 1.38 1.64 -0.07; Rh(s) 1.93 -0.98 -0.07; O(l) 2.99 -4.83 2.61; O(l) -2.84 3.33 1.39; O(l) -1.11 -4.14 1.45"}, "notes": ["Rh(EtCp)(chd)* is bound differently on the clean face (Rh to 5 Rh; C to 1 Rh (×4); C to 2 Rh), so the two faces' values are of unlike states."], "doubts": ["Some of these results are doubtful; see the notes after them."], "notes_on_the_results": {"doubts": ["Rh(EtCp)(chd)* on the clean face has a ring that lies on the slab, and holds its Rh by only one carbon, so it's well on the way to splitting."]}, "run_times": ["a search for a fragment's layers with the learned potential PET-MAD (192 atoms): 8,826 s on 16 vCPUs (AMD EPYC).", "anneals by molecular dynamics, and relaxations with a learned potential, and not DFT (146 atoms): 90 s on one shared H100.", "relaxations with a learned potential, and not DFT, 2 runs (146 to 177 atoms): 2 to 3 s each on one shared H100.", "rev-vdW-DF2 relaxation of a slab in our DFT code, 10 runs (146 to 177 atoms): 480 to 4,293 s each on 16 vCPUs (AMD EPYC, Intel Xeon).", "rev-vdW-DF2 single point on a slab in our DFT code, with a search for lower electronic states, 7 runs (146 to 177 atoms): 87 to 2,243 s each on 16 vCPUs (AMD EPYC, Intel Xeon).", "a search for a fragment's poses with the learned potential PET-MAD (151 atoms): 2,870 s on 16 vCPUs (Intel Xeon).", "a search for a fragment's poses among spectators with the learned potential PET-MAD (177 atoms): 3,233 s on 16 vCPUs (AMD EPYC).", "r²SCAN+rVV10 single point on a slab in our DFT code, with a search for lower electronic states, 4 runs (146 to 177 atoms): 292 to 704 s each on 16 vCPUs (AMD EPYC, Intel Xeon).", "optB88-vdW single point on a slab in our DFT code, with a search for lower electronic states, 4 runs (146 to 177 atoms): 104 to 589 s each on 16 vCPUs (AMD EPYC, Intel Xeon).", "RPBE single point on a slab in our DFT code, with a search for lower electronic states, 4 runs (146 to 177 atoms): 107 to 252 s each on 16 vCPUs (AMD EPYC, Intel Xeon).", "rev-vdW-DF2 force constants of an adsorbate by finite differences in our DFT code, 6 runs (177 atoms): 1,606 to 7,157 s each on 16 vCPUs (AMD EPYC, Intel Xeon).", "rev-vdW-DF2 relaxation with a molecule's height held in our DFT code, with the learned potential PET-MAD choosing the steps, 2 runs (177 atoms): 885 to 1,625 s each on 16 vCPUs (AMD EPYC)."]}